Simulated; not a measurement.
{"formula": "Ba2Au4GaSn3", "space_group": "P-4m2", "property": "Mössbauer parameters", "of": {"nucleus": "119Sn"}, "method": {"name": "r²SCAN", "program": "dft", "known_error": "In our tests its isomer shifts missed 27 measured ones by 0.12 mm/s on average, and its splittings were typically a quarter off, and too large for tin(II)."}, "notes": ["The parameters are for atoms at rest. Velocities are for the γ ray of 23.87 keV. The splitting has the sign of eQVzz, for the excited level's tabulated quadrupole moment Q of −132 mb (Stone, IAEA, INDC(NDS)-0833, 2021). A site's number counts its element's sites in the structure's order.", "The isomer shift is against CaSnO₃ or SnO₂, from the density at the nucleus by a straight line that is fitted to the measured shifts of 27 sites. How well it ranks similar crystals hasn't been tested.", "Spin–orbit coupling is left out, which can move the gradients at and beside Au and Sn. In our tests it moved some heavy elements' by next to nothing, and Bi's in Bi₂Se₃ by over half."], "values": {"sites": {"Sn1": {"isomer_shift_mm_per_s": 2.03, "quadrupole_splitting_mm_per_s": 0.78, "Vzz_1e21_V_per_m2": -9.42, "asymmetry": 0, "Vzz_axis": "along c"}, "Sn2": {"isomer_shift_mm_per_s": 1.98, "quadrupole_splitting_mm_per_s": -0.32, "Vzz_1e21_V_per_m2": 3.75, "asymmetry": 0.43, "Vzz_axis": "along c (towards a neighbouring Au)"}}, "mean_isomer_shift_mm_per_s": 2.0}, "structure": {"cell": {"a": 4.806, "c": 11.062}, "sites": [["Ba", "2g", 0, 0.5, 0.2486], ["Au", "1a", 0, 0, 0], ["Au", "1b", 0.5, 0.5, 0], ["Au", "2g", 0, 0.5, 0.6214], ["Ga", "1c", 0.5, 0.5, 0.5], ["Sn", "1d", 0, 0, 0.5], ["Sn", "2g", 0, 0.5, 0.8717]], "relaxed_in": "r²SCAN", "starting_structure": "a calculated one from the Alexandria database"}, "ground_state": {"method": "r²SCAN", "program": "dft", "energy_above_hull_meV_per_atom": 4, "magnetic_order": "none"}, "notes_on_the_results": {"notes": ["At Sn2, a coarser mesh of k-points changes the quadrupole splitting by 0.02 mm/s.", "By Löwdin's projections, Sn1's valence shell holds 1.47 s and 2.78 p electrons, of which the p orbital along the axis of Vzz holds 1.03 electrons, and the two across it 0.87 each on average; Sn2's valence shell holds 1.51 s and 2.96 p electrons, of which the p orbital along the axis of Vzz holds 0.95 electrons, and the two across it 1.00 each on average. These counts move charge from anions to cations, so they compare only between sites with like neighbours, and to about 0.03 electron. In our tests an imbalance of under 0.2 electron followed the gradient poorly. In a few test crystals an s electron was worth about +3.6 mm/s of shift, and a p electron −0.4."]}, "run_times": {"this_property": ["r²SCAN single point with electric field gradients, 2 runs (10 atoms): 16 s (726 k-points) and 18 s (1,568 k-points) on 16 vCPUs (AMD EPYC).", "r²SCAN single point (10 atoms, 384 k-points): 51 s on 4 vCPUs (AMD EPYC).", "Together these used 12 vCPU-minutes."]}}